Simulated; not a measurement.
{"formula": "Ti2I3Br3", "space_group": "Pm", "property": "refractive index and optical absorption", "method": {"name": "r²SCAN+U+rVV10 by independent particles, moved to HSE06's gap, without excitons, local fields, phonons or spin–orbit coupling", "program": "dft", "known_error": "We have no test on magnets, and in our tests on 54 other crystals with direct gaps over 1.2 eV, it missed the refractive index measured below the gap by 3% on average."}, "notes": ["In a magnet one shift for all transitions is crude, and those within an ion's own shell, which colour many such crystals, are missing. Local fields would lower the index and the absorption most for light polarised perpendicular to its chains. If p, d or f levels of I form a band edge, spin–orbit coupling mixes them, which can brighten a weak or forbidden transition, though not one that parity forbids, and can shrink the spread between polarisations.", "HSE06 can hold up moments and open a false gap in a compound that is really a metal, as many with one d electron or a mixed valence are.", "The onsets share the error of HSE06's gap. In our tests on 44 magnetic insulators of 3d metals, HSE06 missed the measured gap, mostly an edge of absorption, by 0.7 eV on average, and was usually too wide.", "The remaining notes are on the crystal's structure and ground state.", "In our tests on five chlorides and bromides, the gap in r²SCAN with a U was up to 1.5 eV too narrow.", "r²SCAN+U+rVV10 can choose the wrong magnetic order, or give one to a crystal that really has none.", "A U can give moments to a compound with one d electron that really has none, as it does the metal SrVO₃, and VO₂, whose ions really pair."], "structure": {"cell": {"a": 6.766, "b": 6.403, "c": 6.987, "beta": 118.21}, "sites": [["Ti", "2c", 0, 0.2525, 0], ["I", "1a", 0.0205, 0, 0.6821], ["I", "1a", 0.3331, 0, 0.3188], ["I", "1b", 0.6644, 0.5, 0.6781], ["Br", "1a", 0.7052, 0, 0.0092], ["Br", "1b", 0.3011, 0.5, -0.0021], ["Br", "1b", 0.9812, 0.5, 0.2871]], "relaxed_in": "r²SCAN+U+rVV10 (U = 1.4 eV on Ti)", "starting_structure": "a calculated one from the Open Quantum Materials Database"}, "values": {"refractive_index_at_long_wavelengths": 2.21, "electronic_permittivity": 4.87, "refractive_index_at_589_nm": 2.4, "refractive_index_at_589_nm_by_polarisation": {"at 17° from a": 2.24, "at 46° from c": 2.4, "along b": 2.55}, "birefringence_at_long_wavelengths": 0.212, "birefringence_at_589_nm": 0.308, "abbe_number": null, "onset_of_direct_absorption_at_1_per_μm_eV": 2.31, "onset_above_band_gap_eV": 0.06, "onset_of_direct_absorption_at_10_per_μm_eV": 2.93, "direct_absorption_at_589_nm_per_μm": 0, "efficiency_of_an_ideal_solar_cell_0.5_μm_thick_by_direct_absorption_percent": 14.2}, "ground_state": {"method": "r²SCAN+U+rVV10", "program": "dft", "energy_above_hull_meV_per_atom": 22, "magnetic_order": "antiferromagnetic"}, "notes_on_the_results": {"notes": ["Every transition is moved up by 0.79 eV, which makes the least direct gap 2.27 eV, as in HSE06. The band gap in HSE06 is 2.25 eV, and without phonons nothing is absorbed between the two.", "The transition across r²SCAN+U+rVV10's least direct gap is weak: its Kane energy 2|p|²/m is 0.02 eV, as a mean over polarisations. Several states lie at each end, and the Kane energy is summed over those at one end. The first transition at that point whose mean Kane energy is 1 eV or more lies 1.58 eV higher.", "Some polarisation reaches 1 per μm at 2.29 eV, and at 2.80 eV all of them do, a spread of 0.50 eV. The first polarisation lies at 53° from c and the last at 11° from a, 54° apart.", "Up to 9 eV, the mean ε₂, smoothed by 0.1 eV, has peaks of 5.2 at 4.1 eV, 3.5 at 6.1 eV and 3.0 at 8.0 eV.", "The mean index rises by 0.1620 from 656 to 486 nm, for an Abbe number of 8.6, which doesn't count, since the crystal absorbs at or near those wavelengths.", "Sunlight (AM1.5G) offers 9.8 mA/cm² above the band gap of 2.25 eV, of which a film 500 nm thick on a mirror, with no reflection at its front, absorbs 7.9. With only the radiative loss of a perfect absorber with that gap, a film's efficiency would be 14.2%."]}, "run_times": {"this_property": ["HSE06 single point with band energies (32 atoms, 9 k-points, bands at 8 k-points, spin-polarised): 1.8 min on 32 vCPUs (Intel Xeon).", "r²SCAN+U+rVV10 single point with independent-particle optics (32 atoms, 36 k-points, 414 bands, k·p interpolation between the k-points, spin-polarised): 7.5 min on 16 vCPUs (Intel Xeon).", "r²SCAN+U+rVV10 single point with independent-particle optics (32 atoms, 36 k-points, 1 k-point for the optics, 92 empty bands, spin-polarised): 4.7 min on 16 vCPUs (Intel Xeon).", "Together these used 4.2 vCPU-hours."]}}